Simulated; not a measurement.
{"formula": "Ta4AlC3", "space_group": "P6_3/mmc", "property": "relaxed structure and ground state", "method": {"name": "vdW-DF2", "program": "VASP 6.6.1", "in_general": "The crystal is relaxed with density functional theory in VASP, a plane-wave PAW code, using vdW-DF2, a nonlocal van der Waals functional, with spin. DFT starts from a learned potential's guess (PET-MAD or PET-OMat) where that lies near the starting structure, and from the starting structure too where the guess goes far. A few collinear magnetic orders are tried wherever a moment survives, and the relaxation keeps the starting symmetry unless such an order lowers it. All this is at 0 K, for perfectly ordered crystals, without zero-point energy, spin–orbit coupling or a Hubbard U. VASP gives the energies, forces and stresses, and our own optimiser moves the atoms and the cell, with the stress corrected for the finite cutoff.", "caveats": ["Two forms have this group. This is α, of the Ti₄AlN₃ type, and β is calculated apart."]}, "values": {"volume_Å3_per_atom": 13.55, "density_g_per_cm3": 12.06, "formation_energy_eV_per_atom": -0.446, "band_gap_eV": 0.0, "magnetic_order": "none"}, "structure": {"cell": {"a": 3.194, "c": 24.525}, "sites": [["Ta", "4e", 0, 0, 0.1584], ["Ta", "4f", "1/3", "2/3", 0.0556], ["Al", "2c", "1/3", "2/3", 0.25], ["C", "2a", 0, 0, 0], ["C", "4f", "1/3", "2/3", 0.6084]], "relaxed_in": "vdW-DF2", "starting_structure": "a measured one from the Crystallography Open Database", "before_relaxation": {"space_group": "P6_3/mmc", "cell": {"a": 3.112, "c": 24.111}, "sites": [["Ta", "4e", 0, 0, 0.158], ["Ta", "4f", "1/3", "2/3", 0.0548], ["Al", "2c", "1/3", "2/3", 0.25], ["C", "2a", 0, 0, 0], ["C", "4f", "1/3", "2/3", 0.6079]]}}, "measured": ["Measured at an unlisted temperature: a = 3.112 Å and c = 24.111 Å (Etzkorn et al., Inorganic Chemistry, 2007; COD 4307746). The relaxed volume is 7.2% larger. In the measured cell, the relaxed fractional coordinates put every atom within 0.02 Å of its measured place."], "notes_on_the_results": {"notes": ["Relaxed Ta₄AlC₃: space group P6_3/mmc, 16 atoms in the primitive cell, 13.55 Å³ per atom, 12.06 g/cm³", "Neighbours: Ta1 has 3 C at 2.21 Å, 3 Al at 2.91 Å and 9 Ta (3 at 3.12 and 6 at 3.19 Å). Ta2 has 6 C (3 at 2.25 and 3 at 2.29 Å) and 12 Ta (3 at 3.12, 6 at 3.19 and 3 at 3.29 Å) [TaC₆ octahedron]. Al has 6 Ta at 2.91 Å and 6 Al at 3.19 Å [anticuboctahedron]. C1 has 6 Ta at 2.29 Å. C2 has 6 Ta (3 at 2.21 and 3 at 2.25 Å).", "Formation energy: −0.446 eV per atom, from bcc Ta (space group Im-3m), fcc Al (space group Fm-3m) and graphite (space group P6_3/mmc).", "Magnetism: no moments. No lower state came from starting with parallel spins.", "Band gap (vdW-DF2): none, so it is a metal. The density of states at the Fermi level, averaged over about 0.1 eV, is 0.39 per eV per atom."]}, "run_times": {"this_calculation": ["VASP, vdW-DF2 single point, 4 runs (16 atoms): from 33 s (200 k-points, light settings) to 1.8 min (294 k-points) on 32 vCPUs, summing to 4.4 min.", "The learned potential PET-OMat, finite-difference Hessian to precondition DFT's relaxation (16 atoms): 12 s on 4 vCPUs (Intel Xeon).", "VASP, vdW-DF2 relaxation (16 atoms, 162 k-points, 4 steps): 4.8 min on 32 vCPUs (Intel Xeon).", "VASP, vdW-DF2 single point with band energies (16 atoms, 288 k-points, bands at 90 k-points): 4.3 min on 32 vCPUs (Intel Xeon).", "Together these used 7.2 vCPU-hours."]}}